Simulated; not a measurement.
{"formula": "CeCoIn5", "space_group": "P4/mmm", "property": "the elastic constants, and the bulk, shear and Young's moduli", "method": {"name": "small strains, starting from the crystal as relaxed in r²SCAN+rVV10", "program": "our DFT code", "run_in": "r²SCAN+rVV10", "as_run": ["Our DFT code strained the relaxed crystal, in r²SCAN+rVV10."], "in_general": "The cell is strained slightly along each independent direction, its atoms are relaxed, and the elastic constants are read from the stresses, in the ground state's own method and magnetic order. The moduli are Hill's means for a dense polycrystal at 0 K. They say how a perfect crystal gives at first, and nothing of when it yields or breaks. Our DFT code, VASP or ABINIT gives the forces and stresses, and our own scripts fit the constants to them. Outside our DFT code they also relax the atoms, and they correct VASP's stress for its cutoff."}, "notes": ["Our DFT code strained the relaxed crystal, in r²SCAN+rVV10."], "structure": {"cell": {"a": 4.604, "c": 7.457}, "sites": [["Ce", "1a", 0, 0, 0], ["Co", "1b", 0, 0, 0.5], ["In", "1c", 0.5, 0.5, 0], ["In", "4i", 0, 0.5, 0.3087]], "relaxed_in": "r²SCAN+rVV10", "starting_structure": "a measured one from the Crystallography Open Database"}, "values": {"bulk_modulus_in_GPa": 70, "shear_modulus_in_GPa": 43, "Young's_modulus_in_GPa": 108}, "notes_on_the_results": {"notes": ["Elastic constants in GPa (atoms relaxed under strains of about 2%, x along a and y in the plane of a and b): C₁₁ = 127, C₁₂ = 29.3, C₁₃ = 45.7, C₃₃ = 135, C₄₄ = 41.0, C₆₆ = 46.4.", "A polycrystal, by Hill's mean: bulk modulus 69.8 GPa, shear modulus 43.4 GPa, Young's modulus 108 GPa, Poisson's ratio 0.24."]}, "run_times": {"this_calculation": ["Our DFT code, r²SCAN+rVV10 relaxation in a fixed cell for the elastic constants, 5 runs (14 atoms, 1,089 k-points, spin-polarised): from 2.4 min (3 steps) to 12 min (4 steps) on 16 vCPUs (AMD EPYC), summing to 30 min."]}}